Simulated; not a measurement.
{"material": "amorphous SiO₂/largely crystalline HfO₂ with an oxide layer of 75% Pm and 25% Ce", "family": "dipole layers between amorphous silica and largely crystalline hafnia", "design": {"dopant": "Ce", "codopant": "Pm", "share": 75}, "added_cations_1e14_per_cm2": {"Ce": 1.81, "Pm": 5.44}, "method": "Learned potentials made this structure. NEP89 quenched the two films, and PET-MAD relaxed them, and then, with every mass set to 25 u, melted the middle of the stack at 5000 K, held it at 3200 K for 4.5 ps, cooled it to 1400 K in 9 ps and then to 100 K, and relaxed it. r²SCAN in our DFT code at 500 eV (PAW, Γ point, dipole correction) then relaxed it for up to 12 steps, towards 0.12 eV/Å. Atoms tagged 0 stayed where the potentials put them, and those tagged 2 moved as one body. The undoped stacks' and crystalline oxides' values were calculated beforehand in our DFT code, with the same PAW files. A threshold shift is the vacuum step of a blank, which is the same stack with a layer of HfO₂, less this stack's. The learned potential is poor for open 4f shells, so it melted La in place of Pm, and only the DFT relaxation tells the two apart. There Pm is trivalent, with its 4f electrons held in the core, so their levels are left out of the gap.", "check_against_measurements": "This method missed its check: for six elements, differences between mean shifts were 0.32 V off, where 0.25 was allowed and predicting no change gives 0.44. That supports a large change's direction, and not its size. The other quantities are unchecked. No measured shift was compared for Ce. No measured shift was compared for Pm.", "limits": "There is no silicon channel, gate metal or fixed charge, and the layer was put at the interface by hand. The potentials have no explicit long-range electrostatics. PET-MAD's energies favour large dipoles more than r²SCAN's do, so it probably exaggerates differences between layers. The slab's free faces can set its gap. The melt's height is fixed by an assumed volume for each oxide, which the added thickness mostly repeats.", "note": "This is one small glass. Its step scatters from glass to glass by 0.6 to 1.2 V, depending on the layer, so only the mean of many is a prediction. A state's shares are as our DFT code divides it among the atoms, and another division would give other shares.", "caution": "Some of these results are doubtful; see the notes after them.", "zero_of_the_shifts": "The blank only adds HfO₂ to HfO₂, which should shift nothing, yet its vacuum step lies 0.26 ± 0.05 V from that of the stack with no layer, for an unknown cause. So the zero of these shifts is unsure by about that much, and those from the blank were mostly more negative than the measured ones.", "threshold_shift_of_all_cells_V": {"mean": -0.546, "standard_error": 0.064, "cells": 127, "mean_from_the_stack_with_no_layer": -0.279}, "r2SCAN": {"vacuum_step_hafnia_less_silica_eV": -1.599, "slab_gap_eV": 1.558, "highest_filled_state_shares": {"O": 0.95, "Si": 0.0, "Hf": 0.02, "Pm": 0.02, "Ce": 0.0}, "lowest_empty_state_shares": {"O": 0.04, "Si": 0.0, "Hf": 0.0, "Pm": 0.0, "Ce": 0.96}, "threshold_shift_V": 0.176, "largest_force_left_eV_per_angstrom": 0.113, "dopants": {"Ce": {"effective_coordination_number": 3.19, "oxygen_bond_angstrom": 2.074, "share_of_its_oxygens_on_Si": 0.43, "share_of_its_oxygens_on_Hf": 0.29}, "Pm": {"effective_coordination_number": 5.87, "oxygen_bond_angstrom": 2.397, "share_of_its_oxygens_on_Si": 0.37, "share_of_its_oxygens_on_Hf": 0.56}}, "Si_O_Si_bridges": 45, "oxygens_on_one_Si": 8, "O_O_bonds": 0}, "structure_from_the_learned_potentials": {"cell_angstrom": [10.5, 10.5, 29.0], "elements": "O O Si O O O O O O Si Si O Si Si Si O O O Si O O O Si O O O Si Si O O Si O O O Si O Si O O Si O O O O O Si O Si O Si Si O O Si Si Si O O O O O Si O O O O Si Si O O O O Hf Hf O Hf O O Hf O Hf O O Hf Hf O Hf O Hf O O O O O O Hf O O O O O Hf O Hf O O Hf Hf O O Hf O O O O O O O O O Hf O O O O Hf O O Hf Hf Hf O O Hf O Hf Hf O O O O O Hf O O Pm Pm O O O O O Pm Pm Pm O O O O Pm Ce O O O Ce", "tags": "100001000111110101000100000111101001000111011101100111001001000100101010111212121111222121222211111122111121212122212122121122121111222222221122111111111111111111111", "positions_angstrom": [[5.155, 4.394, 10.041], [2.27, 1.735, 8.305], [4.449, 5.534, 6.108], [8.019, 7.15, 5.115], [8.524, 3.012, 6.339], [10.277, 1.88, 10.36], [5.318, 6.712, 5.367], [0.569, 9.319, 8.555], [6.514, 10.289, 7.605], [3.058, 0.785, 9.495], [3.149, 6.943, 12.037], [5.805, 8.571, 9.602], [0.559, 0.839, 11.343], [0.263, 8.213, 11.684], [6.81, 8.898, 8.423], [8.422, 8.618, 17.606], [5.598, 1.404, 5.742], [8.329, 9.064, 9.053], [6.651, 0.181, 6.007], [6.735, 7.722, 7.313], [9.37, 0.597, 7.759], [5.934, 10.173, 11.727], [8.494, 4.187, 7.452], [1.124, 5.967, 8.23], [9.398, 8.479, 6.806], [2.342, 7.92, 7.084], [1.857, 1.486, 6.717], [9.831, 3.415, 10.085], [4.413, 1.124, 10.348], [2.894, 6.56, 16.223], [7.555, 3.361, 12.337], [7.057, 4.287, 8.152], [4.358, 2.886, 12.135], [2.818, 5.676, 6.014], [5.484, 4.293, 8.497], [4.644, 4.852, 15.004], [4.62, 2.615, 6.24], [8.17, 0.663, 5.57], [8.886, 5.684, 7.036], [5.725, 8.638, 11.215], [4.425, 8.281, 17.928], [0.537, 4.522, 10.415], [1.88, 10.378, 6.485], [4.328, 7.963, 11.599], [2.004, 0.623, 10.707], [1.05, 6.029, 9.865], [4.791, 5.529, 7.703], [4.098, 6.342, 15.113], [6.737, 1.962, 12.0], [1.972, 9.331, 7.719], [1.638, 6.504, 6.764], [6.415, 4.545, 12.308], [8.375, 0.693, 18.21], [4.966, 4.322, 11.637], [9.27, 1.555, 6.435], [6.573, 7.714, 5.693], [0.026, 7.2, 10.42], [0.367, 1.914, 6.158], [4.869, 4.063, 5.508], [6.402, 0.661, 16.363], [4.868, 2.918, 7.842], [9.285, 6.987, 6.154], [3.149, 9.836, 8.711], [8.204, 3.364, 13.807], [9.59, 3.572, 8.48], [6.321, 9.27, 5.22], [5.177, 1.244, 11.932], [9.541, 9.507, 8.062], [1.762, 7.984, 12.273], [3.066, 2.214, 5.92], [5.296, 7.353, 15.511], [0.346, 6.641, 5.762], [4.95, 4.417, 19.728], [8.218, 4.56, 19.798], [2.212, 9.454, 15.058], [3.043, 0.623, 22.348], [6.62, 0.44, 20.195], [8.293, 9.714, 21.869], [4.761, 9.346, 19.724], [6.541, 7.309, 23.882], [8.114, 10.134, 16.269], [0.694, 1.549, 12.78], [10.016, 5.71, 20.228], [10.308, 1.636, 18.515], [10.042, 5.87, 22.359], [3.039, 4.496, 23.833], [8.296, 3.206, 23.455], [2.968, 8.188, 19.97], [4.794, 8.457, 23.453], [9.912, 6.515, 16.199], [1.294, 6.986, 22.067], [4.791, 1.741, 22.062], [4.793, 6.988, 22.064], [3.04, 9.746, 23.816], [6.974, 3.149, 16.911], [8.237, 9.608, 19.684], [9.431, 10.347, 14.827], [1.267, 0.247, 18.102], [10.097, 0.388, 20.2], [9.917, 8.377, 19.746], [10.041, 7.308, 23.882], [3.043, 5.869, 22.359], [3.0, 0.288, 20.156], [1.115, 4.405, 19.785], [9.774, 3.265, 19.529], [3.364, 1.234, 16.354], [6.542, 5.873, 22.356], [3.109, 1.344, 18.328], [10.046, 2.056, 23.876], [0.916, 5.182, 13.614], [8.293, 8.46, 23.454], [10.121, 2.258, 16.621], [8.298, 4.465, 21.876], [1.297, 1.74, 22.057], [1.288, 9.712, 21.869], [4.513, 2.797, 18.591], [6.545, 9.752, 23.825], [4.68, 5.615, 18.191], [4.798, 9.713, 21.87], [10.047, 4.498, 23.833], [1.256, 9.365, 19.693], [3.043, 2.053, 23.882], [6.515, 5.682, 20.242], [8.379, 5.589, 18.091], [4.788, 4.462, 21.876], [4.792, 3.205, 23.457], [7.093, 9.155, 14.815], [6.543, 4.499, 23.827], [2.968, 6.843, 18.301], [6.413, 1.704, 18.288], [10.062, 6.933, 18.14], [1.168, 5.576, 18.216], [8.291, 6.989, 22.065], [10.045, 0.621, 22.349], [6.543, 2.059, 23.878], [1.293, 8.456, 23.454], [6.543, 0.623, 22.35], [3.045, 7.306, 23.885], [10.042, 9.75, 23.824], [8.294, 1.74, 22.062], [1.279, 8.092, 18.006], [3.01, 5.32, 20.137], [1.295, 3.205, 23.455], [1.293, 4.461, 21.874], [2.455, 6.355, 10.562], [1.177, 0.945, 15.115], [8.827, 4.07, 15.918], [4.87, 0.278, 18.341], [2.49, 2.887, 14.478], [3.82, 5.328, 12.161], [7.016, 7.967, 11.937], [1.669, 2.7, 18.904], [1.035, 7.399, 14.8], [4.909, 2.672, 15.1], [6.43, 7.031, 17.58], [8.6, 3.686, 11.099], [9.772, 7.944, 12.946], [4.697, 0.855, 13.499], [6.751, 3.198, 19.687], [4.477, 9.637, 15.399], [1.894, 3.733, 12.785], [6.584, 8.421, 19.589], [10.355, 9.829, 11.405], [3.327, 6.979, 13.778], [8.098, 9.435, 13.022]]}, "structure_after_r2SCAN": {"cell_angstrom": [10.5, 10.5, 29.0], "elements": "O O Si O O O O O O Si Si O Si Si Si O O O Si O O O Si O O O Si Si O O Si O O O Si O Si O O Si O O O O O Si O Si O Si Si O O Si Si Si O O O O O Si O O O O Si Si O O O O Hf Hf O Hf O O Hf O Hf O O Hf Hf O Hf O Hf O O O O O O Hf O O O O O Hf O Hf O O Hf Hf O O Hf O O O O O O O O O Hf O O O O Hf O O Hf Hf Hf O O Hf O Hf Hf O O O O O Hf O O Pm Pm O O O O O Pm Pm Pm O O O O Pm Ce O O O Ce", "tags": "100001000111110101000100000111101001000111011101100111001001000100101010111212121111222121222211111122111121212122212122121122121111222222221122111111111111111111111", "positions_angstrom": [[5.141, 4.365, 10.04], [2.27, 1.735, 8.305], [4.449, 5.534, 6.108], [8.019, 7.15, 5.115], [8.524, 3.012, 6.339], [10.244, 1.872, 10.281], [5.318, 6.712, 5.367], [0.569, 9.319, 8.555], [6.514, 10.289, 7.605], [3.006, 0.783, 9.481], [3.005, 7.002, 11.94], [5.709, 8.585, 9.509], [0.479, 0.806, 11.256], [0.113, 8.225, 11.537], [6.81, 8.898, 8.423], [7.875, 8.621, 17.256], [5.598, 1.404, 5.742], [8.32, 9.067, 9.061], [6.651, 0.181, 6.007], [6.735, 7.722, 7.313], [9.37, 0.597, 7.759], [5.815, 10.196, 11.608], [8.494, 4.187, 7.452], [1.124, 5.967, 8.23], [9.398, 8.479, 6.806], [2.342, 7.92, 7.084], [1.857, 1.486, 6.717], [9.771, 3.395, 10.064], [4.325, 1.234, 10.316], [2.512, 6.517, 15.935], [7.477, 3.343, 12.248], [7.057, 4.287, 8.152], [4.282, 2.968, 12.17], [2.818, 5.676, 6.014], [5.484, 4.293, 8.497], [4.242, 4.791, 14.73], [4.62, 2.615, 6.24], [8.17, 0.663, 5.57], [8.886, 5.684, 7.036], [5.555, 8.664, 11.107], [3.914, 8.33, 17.608], [0.444, 4.516, 10.418], [1.88, 10.378, 6.485], [4.119, 8.092, 11.464], [1.952, 0.586, 10.688], [0.943, 6.009, 9.838], [4.791, 5.529, 7.703], [3.817, 6.305, 14.933], [6.616, 1.958, 11.972], [1.972, 9.331, 7.719], [1.638, 6.504, 6.764], [6.385, 4.563, 12.298], [7.923, 0.724, 17.807], [4.925, 4.391, 11.638], [9.27, 1.555, 6.435], [6.573, 7.714, 5.693], [-0.12, 7.173, 10.304], [0.367, 1.914, 6.158], [4.869, 4.063, 5.508], [5.84, 0.625, 16.059], [4.868, 2.918, 7.842], [9.285, 6.987, 6.154], [3.149, 9.836, 8.711], [8.245, 3.32, 13.64], [9.59, 3.572, 8.48], [6.321, 9.27, 5.22], [5.059, 1.263, 11.866], [9.541, 9.507, 8.062], [1.602, 8.043, 12.116], [3.066, 2.214, 5.92], [5.009, 7.299, 15.403], [0.346, 6.641, 5.762], [4.45, 4.43, 19.324], [7.723, 4.616, 19.405], [1.796, 9.447, 14.752], [2.534, 0.658, 21.95], [6.246, 0.557, 19.827], [7.784, 9.749, 21.471], [4.202, 9.343, 19.374], [6.033, 7.344, 23.485], [7.593, 10.145, 15.943], [0.543, 1.503, 12.691], [9.504, 5.744, 19.839], [9.852, 1.674, 18.121], [9.534, 5.905, 21.961], [2.53, 4.531, 23.435], [7.788, 3.24, 23.058], [2.427, 8.194, 19.639], [4.286, 8.492, 23.056], [9.543, 6.519, 15.799], [0.786, 7.021, 21.669], [4.283, 1.776, 21.665], [4.285, 7.023, 21.667], [2.532, 9.781, 23.418], [6.56, 3.105, 16.521], [7.761, 9.661, 19.313], [9.032, 10.376, 14.613], [0.792, 0.278, 17.678], [9.604, 0.426, 19.808], [9.428, 8.418, 19.342], [9.533, 7.343, 23.484], [2.534, 5.904, 21.962], [2.463, 0.302, 19.776], [0.607, 4.429, 19.394], [9.259, 3.332, 19.054], [2.974, 1.09, 16.031], [6.033, 5.908, 21.958], [2.651, 1.362, 17.967], [9.538, 2.091, 23.478], [1.004, 5.38, 13.272], [7.784, 8.495, 23.056], [9.759, 2.34, 16.261], [7.789, 4.5, 21.478], [0.788, 1.775, 21.659], [0.78, 9.747, 21.471], [4.034, 2.858, 18.097], [6.036, 9.787, 23.428], [4.213, 5.658, 17.842], [4.29, 9.748, 21.472], [9.539, 4.533, 23.436], [0.75, 9.396, 19.292], [2.534, 2.088, 23.485], [6.014, 5.741, 19.824], [7.869, 5.644, 17.681], [4.28, 4.497, 21.479], [4.284, 3.24, 23.06], [6.672, 9.218, 14.433], [6.035, 4.534, 23.43], [2.48, 6.846, 17.97], [5.959, 1.715, 17.964], [9.587, 6.971, 17.711], [0.676, 5.598, 17.839], [7.783, 7.024, 21.667], [9.536, 0.656, 21.952], [6.034, 2.094, 23.481], [0.784, 8.491, 23.056], [6.034, 0.658, 21.953], [2.537, 7.341, 23.487], [9.534, 9.785, 23.426], [7.786, 1.775, 21.665], [0.805, 8.119, 17.609], [2.508, 5.346, 19.743], [0.787, 3.24, 23.057], [0.784, 4.496, 21.476], [2.338, 6.329, 10.527], [0.803, 0.938, 14.911], [8.439, 4.107, 15.695], [4.406, 0.349, 18.125], [2.14, 2.874, 14.397], [3.828, 5.463, 12.075], [6.829, 7.945, 11.802], [1.198, 2.704, 18.592], [0.803, 7.399, 14.528], [4.49, 2.588, 14.96], [5.96, 7.088, 17.465], [8.47, 3.635, 10.975], [9.611, 7.96, 12.785], [4.443, 0.82, 13.351], [6.244, 3.265, 19.294], [4.045, 9.563, 15.025], [1.86, 3.762, 12.66], [6.071, 8.51, 19.299], [10.22, 9.831, 11.237], [3.166, 7.136, 13.641], [7.93, 9.451, 12.796]]}, "notes_on_the_results": {"known_limit": "Where our DFT code holds a lanthanide's 4f shell in the core, it uses pslibrary's PAW files with an added f projector. That projector was set by agreement with VASP, so a repeat in VASP isn't wholly independent. "}, "run_times": ["melt and quench of 2 cells with the learned potential PET-MAD, 64 runs (165 atoms): 2,588 to 6,067 s each on 4 vCPUs (AMD EPYC, Intel Xeon).", "r²SCAN relaxation in our DFT code, 128 runs (165 atoms): 529 to 2,604 s each on 16 vCPUs (AMD EPYC, Intel Xeon).", "HSE06 single point in our DFT code, 4 runs (165 atoms): 817 to 1,322 s each on 16 vCPUs (AMD EPYC, Intel Xeon)."]}